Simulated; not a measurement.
{"formula": "NaSrPuCl6", "space_group": "P-31c", "property": "magnetic ground state among collinear orders", "method": {"name": "r²SCAN+U (U = 1 eV on Pu)", "program": "dft", "known_error": "Our tests don't give its error for the magnetic order of a compound of Np or Pu, and it can choose the wrong order, or give one to a crystal that really has none."}, "notes": ["The moments are spins alone, and a site's is that within a sphere whose radius is about 0.4 of its atom's shortest bond.", "The values with spin–orbit coupling rest on a further run, with no atom moved and the spins started along c. All the others leave it out. A small change in an actinide's spin doesn't show that the coupling matters little.", "The moments on plutonium are the spins alone, without the orbital moment, which opposes the spin and is usually as large or larger. The real moments on plutonium, and their order, may be quite different, or they may vanish. With five 5f electrons plutonium's real moment is about 1 μB at most, and with six it is zero, so a larger spin here doesn't mean a larger real moment.", "This is the lowest state found from ten collinear starts.", "With spin–orbit coupling a gap in r²SCAN+U is usually too narrow, so it needn't be nearer the real one than the gap without."], "caution": "Some of these results are doubtful; see the notes after them.", "values": {"magnetic_order": "ferromagnetic", "kind_of_order_is_decided_in_this_method": false, "net_moment_μB_per_formula_unit": 5.0, "magnetisation_T": 0.22, "site_moments_μB": {"Pu": 4.72}, "with_spin_orbit": {"sizes_of_spin_moments_μB": {"Pu": 4.56}, "net_spin_moment_μB_per_formula_unit": 4.86}, "without_it_on_the_same_k_points": {"sizes_of_spin_moments_μB": {"Pu": 4.72}, "net_spin_moment_μB_per_formula_unit": 5.0}}, "structure": {"cell": {"a": 7.041, "c": 12.569}, "sites": [["Na", "2c", "1/3", "2/3", 0.25], ["Sr", "2b", 0, 0, 0], ["Pu", "2d", "2/3", "1/3", 0.25], ["Cl", "12i", 0.0056, 0.3469, 0.6294]], "relaxed_in": "r²SCAN+U (U = 1 eV on Pu)", "starting_structure": "a calculated one from the Alexandria database"}, "ground_state": {"method": "r²SCAN+U", "program": "dft", "energy_above_hull_meV_per_atom": 31}, "notes_on_the_results": {"notes": ["The magnetic order is undecided, since the lowest states are too close to rank with confidence. One of them has opposed spins and no net moment, and the values are for another. The spins lie 7.0 Å or more apart and hardly couple, so they would be paramagnetic at all but the lowest temperatures.", "An order of the f orbitals strains the crystal by up to 0.5%, which is averaged out in the structure that is given. Before that averaging, Pu has 6 Cl (4 at 2.73 and 2 at 2.75 Å).", "The electrons with a U may settle in several states, and this is the lowest that a search found in this cell. The orbitals with a U have less symmetry than the starting structure, and the atoms were free to follow. A run that starts from free atoms' orbitals, with high parallel spins, ends instead in a metal. That lies 58 meV per atom above the lowest state that a search of the orbitals finds, with both on a starting guess that a learned potential had relaxed and DFT hadn't."]}}